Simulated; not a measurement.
{"material": "amorphous SiO₂/largely crystalline HfO₂ with an oxide layer of Ga, at 3.6×10¹⁴ cations/cm²", "family": "thinner and thicker dipole layers between amorphous silica and largely crystalline hafnia", "design": {"dopant": "Ga", "codopant": null, "share": 50, "cations": 4}, "added_cations_1e14_per_cm2": {"Ga": 3.63}, "method": "Learned potentials made this structure. NEP89 quenched the two films, and PET-MAD relaxed them, and then, with every mass set to 25 u, melted the middle of the stack at 5000 K, held it at 3200 K for 4.5 ps, cooled it to 1400 K in 9 ps and then to 100 K, and relaxed it. r²SCAN at 500 eV (PAW, Γ point, dipole correction) then relaxed it for up to 12 steps, towards 0.12 eV/Å. Atoms tagged 0 stayed where the potentials put them, and those tagged 2 moved as one body. The undoped stacks' and crystalline oxides' values were calculated beforehand in the DFT code, with the same PAW files. A threshold shift is the vacuum step of a blank, which is the same stack with a layer of HfO₂, less this stack's. The blank's layer has as many cations as this one. What HSE06 adds to the blank is taken from a blank with eight. No cell was tested for whether bonds still join the silica to the hafnia.", "check_against_measurements": "At this dose the method failed its check. With La, Al and Y, mean shifts from the blank were 0.165 V off, where predicting no shift gives 0.166, though the three came out in the measured order. From the stack with no layer, which wasn't the check's zero, they were 0.05 V off. The measured values were interpolated or scaled from other doses, and the other elements and quantities are unchecked at this one. No measured shift was compared for Ga.", "limits": "There is no silicon channel, gate metal or fixed charge, and the layer was put at the interface by hand. The potentials have no explicit long-range electrostatics. PET-MAD's energies favour large dipoles more than r²SCAN's do, so it probably exaggerates differences between layers. The slab's free faces can set its gap. The melt's height is fixed by an assumed volume for each oxide, which the added thickness mostly repeats.", "note": "This is one small glass. Its step scatters from glass to glass by 0.6 to 1.2 V, depending on the layer, so only the mean of many is a prediction. A state's shares are as the DFT code divides it among the atoms, and another division would give other shares.", "zero_of_the_shifts": "The blank only adds HfO₂ to HfO₂, which should shift nothing, yet its vacuum step lies 0.21 ± 0.05 V from that of the stack with no layer, for an unknown cause. So the zero of these shifts is unsure by about that much, and those from the blank were mostly more negative than the measured ones.", "threshold_shift_of_all_cells_V": {"mean": 0.1, "standard_error": 0.074, "cells": 126, "mean_from_the_stack_with_no_layer": 0.311}, "r2SCAN": {"vacuum_step_hafnia_less_silica_eV": -1.555, "slab_gap_eV": 4.258, "highest_filled_state_shares": {"O": 0.95, "Si": 0.02, "Hf": 0.02, "Ga": 0.02}, "lowest_empty_state_shares": {"O": 0.44, "Si": 0.0, "Hf": 0.56, "Ga": 0.01}, "threshold_shift_V": -0.044, "largest_force_left_eV_per_angstrom": 0.255, "dopants": {"Ga": {"effective_coordination_number": 3.95, "oxygen_bond_angstrom": 1.833, "share_of_its_oxygens_on_Si": 0.44, "share_of_its_oxygens_on_Hf": 0.62}}, "Si_O_Si_bridges": 42, "oxygens_on_one_Si": 12, "O_O_bonds": 0}, "structure_from_the_learned_potentials": {"cell_angstrom": [10.5, 10.5, 28.0], "elements": "O O Si O O Si O Si Si O O O Si O O O O O O O O O O Si O O O O O Si Si O Si Si O O O O Si O O O O Si Si O Si Si Si O O Si Si O Si O O O Si O O O Si O Si O O Si O O O Si O O Hf O O O Hf O Hf O O O O O O Hf O O Hf O O O O O Hf O Hf O Hf O Hf O Hf Hf O Hf Hf Hf O Hf O O Hf O O Hf O Hf O Hf O O O O O O O O Hf Hf O Hf O O O O Hf O Hf O O O Ga O Ga O O O O O Ga Ga", "tags": "1011100100000111101111000110011001011110001000101000001011010010000110101212212112111221121111211222112222122221212121221122122111121112222112121111111111", "positions_angstrom": [[4.1, 7.81, 11.913], [4.267, 9.809, 8.938], [3.162, 1.594, 11.978], [9.792, 2.879, 16.776], [2.234, 0.862, 13.07], [1.011, 0.326, 6.89], [6.202, 9.382, 7.017], [7.119, 0.026, 12.108], [4.406, 6.244, 7.359], [1.91, 1.123, 5.789], [3.037, 5.492, 7.75], [6.726, 3.792, 5.33], [10.164, 8.204, 6.778], [1.125, 6.398, 10.073], [9.45, 4.281, 13.976], [4.646, 1.581, 12.607], [8.424, 3.311, 11.719], [7.624, 4.59, 7.748], [2.317, 8.677, 10.305], [5.925, 9.503, 12.55], [2.769, 3.201, 11.843], [2.882, 0.815, 10.541], [8.337, 10.475, 8.008], [10.288, 6.881, 9.319], [7.386, 8.302, 9.056], [1.811, 3.95, 9.468], [8.173, 9.491, 11.365], [5.408, 3.419, 7.611], [9.9, 5.67, 8.313], [2.593, 7.51, 11.449], [5.612, 7.903, 12.464], [10.489, 1.35, 7.596], [3.357, 1.663, 6.316], [1.536, 4.908, 10.724], [8.288, 2.269, 6.676], [0.307, 4.515, 11.675], [2.868, 5.712, 11.396], [3.369, 5.483, 14.269], [7.854, 8.09, 10.588], [9.252, 4.658, 5.826], [2.946, 2.609, 7.597], [0.332, 9.541, 6.165], [1.483, 7.548, 12.596], [2.288, 4.052, 7.925], [7.985, 3.82, 6.357], [8.599, 2.178, 9.312], [7.615, 2.574, 10.53], [4.647, 9.438, 7.397], [2.774, 10.048, 9.524], [0.233, 6.815, 6.143], [1.908, 10.267, 8.115], [6.268, 4.406, 8.601], [8.918, 1.454, 7.914], [4.84, 5.424, 5.993], [9.801, 3.576, 12.569], [10.433, 8.205, 8.392], [2.645, 7.293, 18.688], [6.517, 3.691, 10.015], [7.622, 9.087, 7.671], [9.223, 7.203, 10.511], [4.16, 0.255, 6.543], [5.475, 5.844, 8.568], [0.673, 0.881, 13.511], [4.175, 7.852, 7.149], [10.364, 5.351, 6.781], [8.543, 8.26, 6.618], [1.026, 4.237, 6.924], [2.741, 4.801, 15.616], [5.746, 7.027, 13.797], [4.233, 2.712, 5.399], [6.874, 1.203, 10.973], [5.255, 3.833, 6.015], [6.682, 7.306, 11.366], [6.661, 0.754, 22.61], [8.887, 2.493, 18.524], [6.664, 4.254, 22.62], [1.41, 0.752, 22.611], [7.83, 4.235, 18.027], [2.706, 9.495, 22.242], [9.858, 9.132, 16.648], [8.538, 5.878, 18.79], [9.431, 2.502, 20.851], [4.632, 0.874, 18.873], [1.868, 9.811, 17.87], [6.927, 3.645, 15.211], [9.103, 7.754, 22.663], [6.709, 6.001, 20.658], [3.442, 9.162, 18.754], [4.965, 4.161, 19.038], [6.706, 9.504, 20.653], [4.082, 5.796, 18.191], [7.498, 1.297, 17.946], [5.148, 6.579, 16.651], [5.081, 7.625, 19.059], [6.71, 2.511, 20.656], [9.721, 6.0, 17.033], [8.692, 4.416, 15.781], [1.458, 5.998, 20.658], [2.708, 2.498, 22.244], [6.662, 7.755, 22.612], [5.926, 0.437, 17.12], [7.684, 7.447, 18.018], [7.957, 9.501, 22.237], [4.178, 9.497, 20.851], [0.044, 0.752, 21.137], [7.958, 2.5, 22.241], [6.985, 9.253, 16.32], [7.958, 6.001, 22.244], [2.707, 5.996, 22.246], [0.043, 7.751, 21.138], [3.851, 7.748, 22.669], [5.975, 2.2, 13.967], [3.856, 4.246, 22.67], [7.416, 0.924, 13.425], [5.292, 7.748, 21.141], [10.385, 7.566, 19.053], [4.18, 5.999, 20.858], [8.521, 7.888, 15.964], [1.41, 7.748, 22.614], [0.047, 4.252, 21.141], [2.479, 4.534, 18.73], [0.055, 9.533, 18.346], [9.102, 0.749, 22.662], [9.429, 9.502, 20.845], [7.528, 6.075, 15.599], [3.85, 0.743, 22.664], [1.46, 2.508, 20.657], [5.29, 1.424, 15.622], [10.239, 4.469, 19.091], [10.152, 0.885, 19.025], [5.67, 5.426, 14.994], [5.297, 4.251, 21.145], [1.682, 3.681, 15.236], [3.405, 2.726, 18.796], [4.618, 9.341, 17.208], [4.183, 2.501, 20.857], [1.456, 9.499, 20.654], [9.106, 4.249, 22.664], [5.292, 0.749, 21.139], [0.58, 0.914, 15.108], [1.066, 5.949, 18.296], [1.413, 4.251, 22.619], [9.266, 7.722, 14.173], [9.43, 6.001, 20.854], [0.047, 8.387, 13.186], [4.117, 4.35, 16.424], [1.017, 2.268, 16.181], [10.433, 10.109, 12.885], [2.146, 5.961, 16.596], [0.006, 2.169, 12.793], [5.339, 4.12, 13.323], [2.197, 2.03, 17.529], [3.67, 4.527, 12.707], [5.999, 8.009, 17.413]]}, "structure_after_r2SCAN": {"cell_angstrom": [10.5, 10.5, 28.0], "elements": "O O Si O O Si O Si Si O O O Si O O O O O O O O O O Si O O O O O Si Si O Si Si O O O O Si O O O O Si Si O Si Si Si O O Si Si O Si O O O Si O O O Si O Si O O Si O O O Si O O Hf O O O Hf O Hf O O O O O O Hf O O Hf O O O O O Hf O Hf O Hf O Hf O Hf Hf O Hf Hf Hf O Hf O O Hf O O Hf O Hf O Hf O O O O O O O O Hf Hf O Hf O O O O Hf O Hf O O O Ga O Ga O O O O O Ga Ga", "tags": "1011100100000111101111000110011001011110001000101000001011010010000110101212212112111221121111211222112222122221212121221122122111121112222112121111111111", "positions_angstrom": [[4.003, 7.676, 11.448], [4.267, 9.809, 8.938], [3.014, 1.604, 11.895], [9.483, 2.732, 16.585], [2.166, 0.893, 13.055], [1.011, 0.326, 6.89], [6.202, 9.382, 7.017], [6.962, -0.028, 11.964], [4.406, 6.244, 7.359], [1.91, 1.123, 5.789], [3.037, 5.492, 7.75], [6.726, 3.792, 5.33], [10.164, 8.204, 6.778], [1.16, 6.39, 10.119], [9.361, 4.2, 13.909], [4.513, 1.718, 12.467], [8.274, 3.224, 11.738], [7.624, 4.59, 7.748], [2.144, 8.7, 10.206], [5.681, 9.496, 12.229], [2.538, 3.211, 11.756], [2.793, 0.816, 10.486], [8.337, 10.475, 8.008], [10.288, 6.881, 9.319], [7.386, 8.302, 9.056], [1.748, 3.927, 9.431], [8.091, 9.443, 11.367], [5.408, 3.419, 7.611], [9.9, 5.67, 8.313], [2.403, 7.404, 11.225], [5.416, 7.883, 12.173], [10.489, 1.35, 7.596], [3.357, 1.663, 6.316], [1.506, 4.739, 10.783], [8.288, 2.269, 6.676], [0.124, 4.491, 11.566], [2.768, 5.599, 11.455], [3.422, 5.023, 14.371], [7.834, 8.049, 10.575], [9.252, 4.658, 5.826], [2.946, 2.609, 7.597], [0.332, 9.541, 6.165], [1.488, 7.539, 12.543], [2.288, 4.052, 7.925], [7.985, 3.82, 6.357], [8.599, 2.178, 9.312], [7.545, 2.53, 10.48], [4.647, 9.438, 7.397], [2.746, 10.028, 9.497], [0.233, 6.815, 6.143], [1.908, 10.267, 8.115], [6.268, 4.406, 8.601], [8.918, 1.454, 7.914], [4.84, 5.424, 5.993], [9.691, 3.517, 12.497], [10.433, 8.205, 8.392], [2.368, 7.239, 18.524], [6.477, 3.673, 9.999], [7.622, 9.087, 7.671], [9.232, 7.198, 10.519], [4.16, 0.255, 6.543], [5.475, 5.844, 8.568], [0.565, 0.811, 13.331], [4.175, 7.852, 7.149], [10.364, 5.351, 6.781], [8.543, 8.26, 6.618], [1.026, 4.237, 6.924], [2.561, 4.439, 15.632], [5.419, 7.117, 13.588], [4.233, 2.712, 5.399], [6.772, 1.157, 10.84], [5.255, 3.833, 6.015], [6.652, 7.236, 11.302], [6.316, 0.667, 22.421], [8.583, 2.382, 18.341], [6.319, 4.166, 22.431], [1.065, 0.665, 22.421], [7.613, 4.182, 17.798], [2.36, 9.407, 22.052], [9.61, 9.142, 16.57], [8.29, 5.821, 18.609], [9.086, 2.415, 20.662], [4.344, 0.697, 18.582], [1.662, 9.734, 17.65], [6.748, 3.646, 15.052], [8.757, 7.667, 22.473], [6.364, 5.913, 20.469], [3.254, 9.121, 18.492], [4.796, 4.148, 18.905], [6.361, 9.417, 20.464], [3.835, 5.707, 18.116], [7.199, 1.199, 17.732], [4.941, 6.258, 16.455], [4.828, 7.533, 18.83], [6.365, 2.423, 20.467], [9.514, 5.938, 16.842], [8.527, 4.38, 15.67], [1.113, 5.911, 20.469], [2.363, 2.411, 22.055], [6.317, 7.668, 22.422], [5.699, 0.279, 16.853], [7.404, 7.32, 17.754], [7.612, 9.413, 22.048], [3.833, 9.409, 20.662], [-0.301, 0.665, 20.948], [7.613, 2.413, 22.052], [6.757, 9.117, 16.061], [7.613, 5.914, 22.054], [2.361, 5.909, 22.057], [-0.302, 7.664, 20.948], [3.506, 7.661, 22.479], [5.912, 2.207, 13.804], [3.511, 4.159, 22.481], [7.249, 0.82, 13.312], [4.947, 7.661, 20.951], [10.074, 7.455, 18.874], [3.835, 5.911, 20.668], [8.388, 7.864, 15.781], [1.064, 7.661, 22.424], [-0.298, 4.164, 20.952], [2.249, 4.448, 18.75], [-0.119, 9.446, 18.244], [8.757, 0.661, 22.472], [9.084, 9.415, 20.656], [7.429, 6.085, 15.261], [3.505, 0.656, 22.475], [1.115, 2.421, 20.468], [5.144, 1.353, 15.384], [9.954, 4.388, 18.902], [9.828, 0.777, 18.842], [5.623, 5.479, 14.66], [4.952, 4.163, 20.955], [1.408, 3.488, 15.103], [3.218, 2.684, 18.387], [4.386, 9.153, 16.896], [3.837, 2.414, 20.668], [1.111, 9.412, 20.465], [8.76, 4.162, 22.475], [4.946, 0.661, 20.949], [0.3, 0.742, 14.908], [0.856, 5.834, 18.192], [1.068, 4.164, 22.43], [9.201, 7.782, 14.016], [9.085, 5.914, 20.665], [0.003, 8.373, 13.018], [3.67, 3.783, 16.662], [0.685, 2.076, 16.03], [10.472, 10.058, 12.538], [2.042, 5.708, 16.528], [-0.072, 2.115, 12.619], [5.39, 4.178, 13.007], [1.742, 1.923, 17.481], [3.64, 4.41, 12.619], [5.73, 7.819, 17.113]]}, "run_times": ["melt and quench of 2 cells with the learned potential PET-MAD, 64 runs (154 atoms): 1,950 to 4,652 s each on 4 vCPUs (AMD EPYC, Intel Xeon).", "r²SCAN relaxation, 128 runs (154 atoms): 86 to 663 s each on 16 vCPUs (AMD EPYC, Intel Xeon).", "HSE06 single point, 4 runs (154 atoms): 330 to 685 s each on 16 vCPUs (AMD EPYC, Intel Xeon)."]}